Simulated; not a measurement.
{"formula": "La7Y", "space_group": "P-6m2", "property": "Bader charges", "method": {"name": "r²SCAN, with Bader's analysis of the density", "program": "our DFT code", "known_error": "In our tests on over 100 crystals, our DFT code's and VASP's mean charges of an element differed by 0.01 e in the median, and by about 0.3 e at most, in perchlorates, where our DFT code's match a calculation with all the electrons."}, "notes": ["Sites are numbered by element in the order of the structure's list, and are given only where an element's atoms differ by 0.05 e or more.", "A range is over the atoms of one site, which the magnetic order or its distortion makes unlike.", "A Bader charge is not an oxidation state: in a salt it's usually smaller, and in an alloy it also counts how the atoms share the space.", "Our own script averages the atoms' charges, and gives any maximum of the density on a bond between two like atoms of a non-metal or metalloid to those atoms.", "Electrons between the atoms, as in an electride, count as an atom's unless the density has a maximum there."], "caution": "The crystal's structure or ground state is in some doubt; see the notes after the results.", "structure": {"cell": {"a": 7.595, "c": 6.085}, "sites": [["La", "1a", 0, 0, 0], ["La", "3j", 0.4987, 0.5013, 0], ["La", "3k", 0.8349, 0.1651, 0.5], ["Y", "1d", "1/3", "2/3", 0.5]], "relaxed_in": "r²SCAN", "starting_structure": "a guess, made by putting other elements into another crystal's structure, and relaxing or resizing it with learned potentials"}, "values": {"mean_charges_e": {"La": 0.0, "Y": -0.01}, "charges_of_unlike_sites_e": {"La1": {"from": -0.11, "to": -0.02}, "La2": 0.0, "La3": 0.03}, "mean_basin_volumes_Å3": {"La": 38.3, "Y": 35.6}}, "ground_state": {"method": "r²SCAN", "program": "our DFT code", "energy_above_hull_meV_per_atom": 26, "magnetic_order": "ferromagnetic", "kind_of_order_is_decided_in_this_method": false}, "notes_on_the_results": {"notes": ["The remaining notes are on the crystal's structure and ground state.", "Another structure of this formula, one from Alexandria in space group Fm-3m, lies 10 meV per atom below the crystal.", "The magnetic order is undecided, since the lowest states are too close to rank with confidence. DFT often gives a metal weak moments that the real one lacks, so this one's may not be real.", "In its magnetic order, a distortion shifts atoms by up to 0.03 Å, which is averaged out in the structure that is given."]}, "run_times": {"this_property": ["Our DFT code, r²SCAN single point with Bader charges (16 atoms, 196 k-points, spin-polarised): 5.1 min on 16 vCPUs (AMD EPYC)."]}}